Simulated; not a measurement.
{"formula": "Ca3Au3Sn", "space_group": "C2/m", "property": "Mössbauer parameters", "of": {"nucleus": "197Au"}, "method": {"name": "r²SCAN", "program": "dft", "known_error": "Those of linear gold(I) were 11 to 38% too small, and those of square-planar gold(III) up to 1.9 mm/s off, most of all where the measured one is near zero."}, "notes": ["Spin–orbit coupling is left out, which can move the gradients at and beside Au and Sn. In our tests it moved some heavy elements' by next to nothing, and Bi's in Bi₂Se₃ by over half.", "The line was fitted to shifts from −1.47 to +2.45 mm/s, so one outside that range may be further off."], "caution": "The crystal's structure or ground state is in some doubt; see the notes after the results.", "structure": {"cell": {"a": 11.366, "b": 4.392, "c": 15.009, "beta": 109.11}, "sites": [["Ca", "4i", 0.019, 0, 0.3836], ["Ca", "4i", 0.1105, 0, 0.9236], ["Ca", "4i", 0.2398, 0, 0.2243], ["Au", "4i", 0.3705, 0, 0.4573], ["Au", "4i", 0.3858, 0, 0.9245], ["Au", "4i", 0.486, 0, 0.7746], ["Sn", "4i", 0.2689, 0, 0.61]], "relaxed_in": "r²SCAN", "starting_structure": "a calculated one from the Alexandria database"}, "values": {"sites": {"Au1": {"isomer_shift_mm_per_s": null, "quadrupole_splitting_mm_per_s": 1.86, "Vzz_1e21_V_per_m2": 17.5, "asymmetry": 0.06, "Vzz_axis": "towards a neighbouring Sn"}, "Au2": {"isomer_shift_mm_per_s": null, "quadrupole_splitting_mm_per_s": 1.39, "Vzz_1e21_V_per_m2": 13.0, "asymmetry": 0.25, "Vzz_axis": "along b"}, "Au3": {"isomer_shift_mm_per_s": null, "quadrupole_splitting_mm_per_s": -2.26, "Vzz_1e21_V_per_m2": -20.0, "asymmetry": 0.65, "Vzz_axis": "towards a neighbouring Sn"}}}, "ground_state": {"method": "r²SCAN", "program": "dft", "energy_above_hull_meV_per_atom": 76, "magnetic_order": "none"}, "notes_on_the_results": {"notes": ["The parameters are for atoms at rest. Velocities are for the γ ray of 77.3 keV. The splitting has the sign of eQVzz, for the ground level's tabulated quadrupole moment Q of +547 mb (Stone, IAEA, INDC(NDS)-0833, 2021). A site's number counts its element's sites in the structure's order.", "At Au1 the isomer shift comes out as +4.07 mm/s.", "At Au2 the isomer shift comes out as +6.23 mm/s.", "At Au3 the isomer shift comes out as +5.85 mm/s.", "By Löwdin's projections in the DFT code, Au1's d orbitals hold 9.64 electrons, and dxy + dx²−y² − (dxz + dyz)/2 − dz² is −0.01, with z along the axis of Vzz; Au2's d orbitals hold 9.73 electrons, and dxy + dx²−y² − (dxz + dyz)/2 − dz² is 0.00, with z along the axis of Vzz; Au3's d orbitals hold 9.71 electrons, and dxy + dx²−y² − (dxz + dyz)/2 − dz² is +0.03, with z along the axis of Vzz. These counts move charge from anions to cations, so they compare only between sites with like neighbours, and to about 0.03 electron. A positive imbalance makes Vzz more positive, but uneven p orbitals, which aren't counted, often outweigh it.", "The isomer shift is against a source in Pt, from the density at the nucleus by a straight line that is fitted to the measured shifts of 12 sites. It misses those by nearly a fifth of their range, so the shift isn't given as a value.", "The remaining notes are on the crystal's structure and ground state.", "The crystal lies 76 meV per atom above another structure of this formula, one built by analogy with a form of Ca₃Au₃In, in space group Pnma."]}, "run_times": {"this_property": ["r²SCAN single point with electric field gradients (14 atoms, 576 k-points): 46 s on 16 vCPUs (Intel Xeon).", "r²SCAN single point with electric field gradients on a coarser k-mesh as a check (14 atoms, 288 k-points): 2.4 min on 4 vCPUs (Intel Xeon).", "r²SCAN single point (14 atoms, 288 k-points): 47 s on 16 vCPUs (Intel Xeon).", "Together these used 35 vCPU-minutes."]}}